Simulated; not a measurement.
{"formula": "Sr2CaRhO6", "space_group": "P2_1/c", "property": "relaxed structure and formation energy", "method": {"name": "r²SCAN", "program": "dft", "known_error": "On oxides and halides in our tests, it missed measured formation enthalpies by 0.07 eV per atom and volumes by 1% on average. Its competing phases and elements may have used any of our builds. Put on one zero, their energies agreed within 0.13 meV per atom in nine of ten, but about one magnetic run in fifty ended in another state."}, "notes": ["A learned potential took the relaxation's first steps, and DFT finished it. No distortion of lower symmetry was looked for, except any that an order of spins or orbitals brings, so the crystal may be unstable against one.", "The hull is built from a list of measured and predicted phases of these elements, in the same method. Most of those were relaxed by a learned potential and then loosely by DFT, which in a few left the potential's cell as it was.", "In our tests the cohesive energies of 22 transition metals missed by 0.4 eV per atom on average, and a compound carries its elements' errors in proportion.", "A label such as O1 counts that element's sites, in the structure's order.", "The formation energy is relative to fcc Sr (ferromagnetic in r²SCAN, unlike the real metal; the moments lower that metal by about 8 meV per Sr atom), fcc Ca, fcc Rh and O₂ molecules.", "Our list of phases has no other structure of this formula, so none was compared.", "The calculation leaves out spin–orbit coupling, which is strong on Rh, and can change or remove the moments, and with them the order and any gap.", "r²SCAN can choose the wrong magnetic order, or give one to a crystal that really has none."], "caution": "Some of these results are doubtful; see the notes after them.", "values": {"formation_energy_eV_per_atom": -2.237, "energy_above_hull_meV_per_atom": 0, "cohesive_energy_eV_per_atom": 5.05, "band_gap_eV": 0.51, "gap_is_direct": false, "least_direct_gap_eV": 0.63, "density_g_per_cm3": 5.04, "volume_Å3_per_atom": 13.66, "magnetic_order": "antiferromagnetic", "kind_of_order_is_decided_in_this_method": true, "net_moment_μB_per_formula_unit": 0.0, "dimensions_of_bonding": 3, "is_polar": false, "nearest_neighbours_Å": {"Rh–O": 1.92, "Ca–O": 2.26, "Sr–O": 2.52}, "neighbours": {"Sr": "8 O at 2.52 to 2.87 Å [2 more O at 3.28 to 3.36 Å]", "Ca": "6 O (2 at 2.26, 2 at 2.27 and 2 at 2.28 Å) [CaO₆ octahedron]", "Rh": "6 O (4 at 1.92 and 2 at 1.93 Å) [RhO₆ octahedron]", "O1": "1 Rh at 1.92 Å, 1 Ca at 2.26 Å and 2 Sr at 2.52 and 2.58 Å", "O2": "1 Rh at 1.92 Å, 1 Ca at 2.27 Å and 3 Sr (1 at 2.53, 1 at 2.76 and 1 at 2.87 Å)", "O3": "1 Rh at 1.93 Å, 1 Ca at 2.28 Å and 3 Sr (1 at 2.54, 1 at 2.74 and 1 at 2.85 Å)"}, "shortest_distances_of_other_pairs_Å": {"Sr–Rh": 3.35, "Sr–Ca": 3.35}, "lowest_mixture_of_other_formulas": [{"formula": "Ca5Rh3O12", "space_group": "P-62m", "share_of_atoms": 0.333, "formation_energy_eV_per_atom": -2.113, "structure_is_from": "our own calculations"}, {"formula": "SrO2", "space_group": "C2/c", "share_of_atoms": 0.25, "formation_energy_eV_per_atom": -2.097, "structure_is_from": "OQMD"}, {"formula": "Sr2RhO4", "space_group": "I4_1/acd", "share_of_atoms": 0.233, "formation_energy_eV_per_atom": -2.217, "structure_is_from": "the Materials Project"}, {"formula": "Sr3CaRhO6", "space_group": "R-3c", "share_of_atoms": 0.183, "formation_energy_eV_per_atom": -2.586, "structure_is_by_analogy": true}], "energy_above_that_mixture_meV_per_atom": -17}, "structure": {"cell": {"a": 5.735, "b": 5.843, "c": 9.931, "beta": 124.85}, "sites": [["Sr", "4e", 0.26, 0.045, 0.75], ["Ca", "2a", 0, 0, 0], ["Rh", "2d", 0.5, 0, 0.5], ["O", "4e", 0.1938, 0.0223, 0.2718], ["O", "4e", 0.2701, 0.6895, 0.0391], ["O", "4e", 0.3582, 0.2306, 0.0441]], "relaxed_in": "r²SCAN", "before_relaxation": {"source": "a calculated one from the Alexandria database", "space_group": "P2_1/c", "cell": {"a": 5.788, "b": 5.938, "c": 10.033, "beta": 124.76}, "sites": [["Sr", "4e", 0.2613, 0.0493, 0.7498], ["Ca", "2a", 0, 0, 0], ["Rh", "2d", 0.5, 0, 0.5], ["O", "4e", 0.1874, 0.0263, 0.2709], ["O", "4e", 0.2687, 0.6883, 0.0416], ["O", "4e", 0.3636, 0.2277, 0.0477]]}}, "notes_on_the_results": {"notes": ["Through its 8 O, Sr shares faces with 1 Ca and 1 Rh, edges with 4 Sr, 2 Ca and 2 Rh, and corners with 6 Sr, 1 Ca and 1 Rh. Through its 6 O, Ca shares faces with 2 Sr, edges with 4 Sr, and corners with 2 Sr and 6 Rh. Through its 6 O, Rh shares faces with 2 Sr, edges with 4 Sr, and corners with 2 Sr and 6 Ca.", "The SrO₂ in the mixture lies 9 meV per atom below a measured form, which is in space group I4/mmm (COD 1010114).", "The relaxed crystal is itself among the listed phases, one from Alexandria.", "The band gap is indirect, from the zone-boundary point k = (0, 0.5, 0.5) to the zone-boundary point k = (0, 0, 0.5). The least direct gap lies at a point near k = (0.03, 0, −0.47). Here k is in the reciprocal axes of the conventional cell.", "Without a U, the gap in r²SCAN of a compound with moments on an open d shell can be several times too narrow."]}, "run_times": {"relaxation_and_ground_state": ["The learned potential PET-MAD, first guess at the structure, which DFT may not use (20 atoms): 16 s on 4 vCPUs (AMD EPYC).", "r²SCAN single point, 2 runs (20 atoms): 14 s (72 k-points, light settings) and 22 s (36 k-points, spin-polarised) on 4 vCPUs (AMD EPYC).", "r²SCAN single point, 12 runs (spin-polarised): from 9 s (20 atoms, 72 k-points, light settings) to 40 s (40 atoms, 32 k-points, light settings) on 16 vCPUs (AMD EPYC), summing to 4.4 min.", "r²SCAN relaxation (20 atoms, 72 k-points, spin-polarised, 5 steps): 20 s on 16 vCPUs (AMD EPYC).", "r²SCAN single point with band energies, 3 runs (20 atoms, 150 k-points, spin-polarised): from 28 s (bands at 15 k-points) to 82 s (bands at 261 k-points) on 16 vCPUs (AMD EPYC), summing to 2.3 min.", "Together these used 1.9 vCPU-hours."]}}